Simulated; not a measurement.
{"formula": "EuNiO3", "space_group": "Pnma", "property": "Bader charges", "method": {"name": "r²SCAN+U (U = 2.4 eV on Ni), with Bader's analysis of the density", "program": "our DFT code", "known_error": "In our tests on over 100 crystals, our DFT code's and VASP's mean charges of an element differed by 0.01 e in the median, and by about 0.3 e at most, in perchlorates, where our DFT code's match a calculation with all the electrons."}, "notes": ["A Bader charge is not an oxidation state: in a salt it's usually smaller, and in an alloy it also counts how the atoms share the space.", "Our own script averages the atoms' charges, and gives any maximum of the density on a bond between two like atoms of a non-metal or metalloid to those atoms.", "Electrons between the atoms, as in an electride, count as an atom's unless the density has a maximum there.", "The remaining notes are on the crystal's structure and ground state.", "r²SCAN can make the volume of a compound of divalent Eu 5% too small. It also binds trivalent Eu too weakly, by about 0.6 eV for each Eu atom beyond its usual error, in our test against measurement.", "r²SCAN+U can choose the wrong magnetic order, or give one to a crystal that really has none."], "caution": "The crystal's structure or ground state is in some doubt; see the notes after the results.", "structure": {"cell": {"a": 5.372, "b": 7.586, "c": 5.332}, "sites": [["Eu", "4c", 0.0433, 0.25, 0.4946], ["Ni", "4a", 0, 0, 0], ["O", "4c", 0.4876, 0.25, 0.5744], ["O", "8d", 0.2001, 0.537, 0.7007]], "relaxed_in": "r²SCAN+U (U = 2.4 eV on Ni)", "starting_structure": "a calculated one from the Materials Project"}, "values": {"mean_charges_e": {"Eu": 2.08, "Ni": 1.44, "O": -1.17}, "mean_basin_volumes_Å3": {"Eu": 14.3, "Ni": 7.2, "O": 10.9}}, "ground_state": {"method": "r²SCAN+U", "program": "our DFT code", "energy_above_hull_meV_per_atom": 0, "magnetic_order": "ferromagnetic"}, "notes_on_the_results": {"notes": ["The remaining notes are on the crystal's structure and ground state.", "Learned potentials relaxed some other structures of this formula and put them higher, and DFT didn't calculate them, so one may still be lower.", "Its Eu has a moment of about 6 μB, which marks it as trivalent, or nearly so. The real trivalent ion has no moment in its ground state, since its orbital moment, which is left out here, cancels its spin. r²SCAN+U also puts its one empty majority-spin 4f level at or just above the Fermi level, which closes any real gap or makes it far too narrow.", "r²SCAN puts europium's filled 4f states too high, which often closes a gap, and then makes its magnetic order unreliable. In that functional the crystal's electrons nearly fill whole bands, so the real one may well be a semiconductor."]}, "run_times": {"this_property": ["Our DFT code, r²SCAN+U single point with Bader charges (20 atoms, 392 k-points, spin-polarised): 2.2 min on 16 vCPUs (AMD EPYC)."]}}